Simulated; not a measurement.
{"formula": "Pd8TeSe2", "space_group": "C2/m", "property": "electric field gradients and quadrupole couplings", "method": {"name": "r²SCAN", "program": "dft", "known_error": "In our tests on 74 crystals, 83 quadrupole couplings of various elements lay typically 10% from the measured ones, and within 25% four times in five, though small ones can be far off."}, "notes": ["The gradients are for atoms at rest. Vzz is the tensor's principal value of largest size. A site's number counts its element's sites in the structure's order.", "Spin–orbit coupling is left out, which can move the gradients at and beside Te. In our tests it moved some heavy elements' by next to nothing, and Bi's in Bi₂Se₃ by over half."], "caution": "Some of these results are doubtful; see the notes after them.", "structure": {"cell": {"a": 7.756, "b": 10.897, "c": 4.488, "beta": 103.21}, "sites": [["Pd", "4g", 0, 0.2482, 0], ["Pd", "4i", 0.3479, 0, 0.1017], ["Pd", "8j", 0.1863, 0.1312, 0.573], ["Te", "2a", 0, 0, 0], ["Se", "4h", 0, 0.3412, 0.5]], "relaxed_in": "r²SCAN", "starting_structure": "a calculated one from the Alexandria database"}, "values": {"sites": {"Pd1": {"Vzz_1e21_V_per_m2": null}, "Pd2": {"Vzz_1e21_V_per_m2": null}, "Pd3": {"Vzz_1e21_V_per_m2": null}, "Te": {"Vzz_1e21_V_per_m2": 14.7, "asymmetry": 0.96}, "Se": {"Vzz_1e21_V_per_m2": 2.02, "asymmetry": 0.58, "Vzz_axis": "along b"}}}, "ground_state": {"method": "r²SCAN", "program": "dft", "energy_above_hull_meV_per_atom": 81, "magnetic_order": "none"}, "notes_on_the_results": {"notes": ["In 10²¹ V/m², Vzz comes out as −4.23 (asymmetry 0.05) at Pd1, +2.95 (asymmetry 0.55) at Pd2 and +3.31 (asymmetry 0.27) at Pd3. That isn't given as a value, since it's what is left of large parts that cancel, on which our codes have disagreed.", "At Se, a coarser mesh of k-points changes the gradient by 8%.", "By Löwdin's projections, Se's p orbital along the axis of Vzz holds 1.41 electrons, and the two across it 1.42 each on average. These counts move charge from anions to cations, so they compare only between sites with like neighbours, and to about 0.03 electron. In our tests an imbalance of under 0.2 electron followed the gradient poorly.", "At Te, a coarser mesh of k-points may change the gradient by up to a quarter, or by 0.04 × 10²¹ V/m² where it is small.", "Where the asymmetry is near 1, Vzz's sign and axis say little."]}, "run_times": {"this_property": ["r²SCAN single point with electric field gradients, 2 runs (11 atoms): 28 s (540 k-points) and 44 s (1,008 k-points) on 16 vCPUs (Intel Xeon).", "r²SCAN single point (11 atoms, 540 k-points): 40 s on 16 vCPUs (Intel Xeon).", "Together these used 30 vCPU-minutes."]}}